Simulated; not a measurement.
{"formula": "Ni(O2)F", "space_group": "C222_1", "property": "lattice thermal conductivity", "of": {"temperature_K": 300}, "method": {"name": "the phonons' Boltzmann equation with three-phonon, four-phonon and isotope scattering but none by electrons or spins, and wave-like tunnelling between branches, on forces from r²SCAN+U", "program": "The DFT code, phono3py 4.13 and FourPhonon 1.3, with our own scripts for the force constants", "known_error": "In our test on six metals, against the lattice's part in published calculations that have the electrons' scattering, three came within 15% and three were about 2 to 4 times too high, and four carbides and nitrides that we checked for their high values were 4 to 9 times too high."}, "notes": ["The crystal is taken as perfectly ordered, and any mixing of its elements on one kind of site, as in a solid solution, would usually lower the conductivity, and greatly if their masses differ widely.", "The conductivity is a mean over directions, for the perfect lattice as it is at 0 K, whether or not that survives to this temperature.", "The force constants were fitted to the forces in 178 randomly displaced supercells, without the long-range forces of Born charges, which need a gap.", "The forces are those of the ferromagnetic state that was calculated, at 0 K. Heat that the spins carry is left out, and so is their scattering of phonons. That scattering would lower the lattice's part, above all where the spins are disordered.", "The strongest bonds set the cubic forces' share, which says little of a loosely held atom.", "The carriers' medians are weighted by the heat that each mode carries, and that of the free path needn't be the product of the other two. These medians follow whichever modes still carry the heat, so more scattering can raise them.", "The carriers' speed along a direction is only its part that way, and the figures that name no direction are of the mean.", "Branches are counted from the lowest at each wavevector.", "The phonons' mesh has 1,386 wavevectors, and a listed mode's share of the heat is that of all its equivalent wavevectors together. The modes nearest Γ also stand for the longer waves that the mesh misses, so their shares, and those of the lowest frequencies, depend on the mesh. The four-phonon rates are sampled at random, so the lifetime and share of a mode that is scattered mostly that way can be far off.", "Tunnelling between branches is in the conductivity, and is left out of the shares of the heat and of the medians.", "The heat capacity and the diffusivity too are the vibrations' alone.", "The supercells' electrons are smeared by 0.2 eV, which weakens any anomaly that comes from the Fermi surface.", "Wavevectors q are in the reciprocal axes of the conventional cell.", "The remaining notes are on the crystal's structure and ground state.", "The crystal's O₂ or O₃ groups have unpaired electrons, which r²SCAN+U spreads into a band. The superoxides of K, Rb and Cs are really insulators (Kováčik et al., 2012, arXiv:1206.1423), and this crystal may well be one too.", "r²SCAN+U can choose the wrong magnetic order, or give one to a crystal that really has none."], "caution": "Some of these results are doubtful; see the notes after them.", "values": {"conductivity_W_per_m_K": 2.2, "conductivity_by_axis_W_per_m_K": {"a": 1.1, "b": 3.2, "c": 2.3}, "isotopically_pure_conductivity_W_per_m_K": 2.2, "conductivity_in_100_nm_grains_W_per_m_K": 1.9, "conductivity_by_axis_within_one_100_nm_grain_W_per_m_K": {"a": 0.99, "b": 2.8, "c": 1.8}, "frequency_below_which_heat_is_carried_in_100_nm_grains_cm-1": {"50%": 86, "90%": 261}, "percent_of_heat_by_the_lowest_three_branches_in_100_nm_grains": 62, "lattice_thermal_diffusivity_mm2_per_s": 0.68, "isochoric_heat_capacity_MJ_per_m3_K": 3.19, "heat_carriers": {"median_free_path_nm": 5.5, "median_speed_km_per_s": 3.4, "median_lifetime_ps": 1.5, "percent_of_heat_capacity_that_carries_half_the_heat": 0.85}, "heat_carriers_along_the_best_direction": {"median_speed_km_per_s": 3.0, "median_lifetime_ps": 0.95, "percent_of_heat_capacity_that_carries_half_the_heat": 0.71}, "heat_carriers_along_the_worst_direction": {"median_speed_km_per_s": 2.2, "median_lifetime_ps": 1.6, "percent_of_heat_capacity_that_carries_half_the_heat": 0.46}, "frequency_below_which_heat_is_carried_cm-1": {"50%": 73, "90%": 245}, "percent_of_heat_by_frequency_cm-1": {"0 to 50": 28, "50 to 100": 34, "100 to 150": 14, "150 to 200": 10, "200 to 250": 4, "250 to 300": 4, "300 to 350": 1, "over 350": 5}, "percent_of_heat_by_branch": {"1": 15, "2": 28, "3": 25, "4": 7, "5": 6, "6": 4, "7 to 24": 16}, "modes_that_carry_the_most_heat": [{"branch": 3, "at": "q = (0, 0, 1/11)", "equivalent_wavevectors": 2, "frequency_cm-1": 38, "speed_km_per_s": 5.9, "lifetime_ps": 20, "percent_of_heat": 4.8}, {"branch": 2, "at": "q = (0, 1/7, 0)", "equivalent_wavevectors": 2, "frequency_cm-1": 30, "speed_km_per_s": 3.9, "lifetime_ps": 28, "percent_of_heat": 3.9}, {"branch": 2, "at": "q = (0, 1/7, 1/11)", "equivalent_wavevectors": 4, "frequency_cm-1": 41, "speed_km_per_s": 4.0, "lifetime_ps": 17, "percent_of_heat": 3.8}, {"branch": 2, "at": "q = (0, 0, 1/11)", "equivalent_wavevectors": 2, "frequency_cm-1": 25, "speed_km_per_s": 3.8, "lifetime_ps": 36, "percent_of_heat": 3.7}, {"branch": 3, "at": "q = (0, 1/7, 0)", "equivalent_wavevectors": 2, "frequency_cm-1": 60, "speed_km_per_s": 7.6, "lifetime_ps": 6.6, "percent_of_heat": 3.5}, {"branch": 3, "at": "q = (1/9, 1/7, 0)", "equivalent_wavevectors": 4, "frequency_cm-1": 62, "speed_km_per_s": 7.4, "lifetime_ps": 3.5, "percent_of_heat": 2.7}, {"branch": 3, "at": "q = (1/9, 1/7, 1/11)", "equivalent_wavevectors": 8, "frequency_cm-1": 73, "speed_km_per_s": 6.4, "lifetime_ps": 2.2, "percent_of_heat": 2.3}, {"branch": 3, "at": "q = (0, 1/7, 1/11)", "equivalent_wavevectors": 4, "frequency_cm-1": 70, "speed_km_per_s": 7.1, "lifetime_ps": 3.0, "percent_of_heat": 2.1}], "heat_capacity_weighted_anharmonic_linewidth_percent_of_frequency": 6.9, "cubic_forces_at_classical_thermal_displacements_percent_of_harmonic": 17, "four_phonon_percent_of_heat_carrying_phonons_scattering": 25, "tunnelling_percent_of_conductivity": 20}, "structure": {"cell": {"a": 5.266, "b": 6.251, "c": 4.828}, "sites": [["Ni", "4b", 0, 0.1991, 0.25], ["O", "8c", 0.158, 0.3954, 0.9788], ["F", "4a", 0.1514, 0, 0]], "relaxed_in": "r²SCAN+U (U = 2.4 eV on Ni)", "starting_structure": "a calculated one from the Alexandria database"}, "ground_state": {"method": "r²SCAN+U", "program": "dft", "energy_above_hull_meV_per_atom": 190, "magnetic_order": "ferromagnetic"}, "notes_on_the_results": {"notes": ["In r²SCAN+U the crystal has no gap, or one of under 0.1 eV. Heat that electrons carry, which is most of a good metal's, is left out, and so is their scattering of phonons. In our test, InAs, InSb and black phosphorus, whose calculated gaps are under 0.1 eV, came within 13% of their measured conductivities. Cu, TiC and θ-TaN came within 15% of the lattice's part in published calculations that have that scattering, but W was 4 times as high. Al was about 2 to 3.5 times as high as published even without it. TiN, HfN, TaC and NbC, which were checked for their high values, were 4 to 9 times as high as published lattice parts.", "The conductivity would be 35% higher without four-phonon scattering, and 1% lower in the relaxation-time approximation.", "Our own correction for the longest sound waves, which phono3py's mesh samples poorly, gives 11% of the conductivity.", "The grains' walls are taken to scatter every phonon. The conductivity in grains includes 0.43 W/(m K) of tunnelling, which was calculated again with the walls' scattering added to the modes' widths. The values by axis within one grain include tunnelling.", "Tunnelling isn't calculated again for the mean values without four-phonon scattering and with one isotope of each element, but is held at 0.43 W/(m K).", "By the fitted force constants, the lowest optical mode at Γ is 113 cm⁻¹, with 76% of its kinetic energy on Ni, 13% on O and 11% on F; and the lowest mode of the waves that double the cell, at the zone-boundary point q = (1, 0, 0), is 79 cm⁻¹, with 93% of its kinetic energy on Ni. A mode can be low because its atoms are heavy, so these shares needn't show which atom is held most loosely.", "At 300 K its phonons are strongly damped. Heat then also shifts their frequencies, which is left out, and can change the value by a third or more.", "A separate calculation of its harmonic spectrum, by frozen waves, found no imaginary mode at its own wavevectors.", "The remaining notes are on the crystal's structure and ground state.", "Another structure of this formula, one from Alexandria in space group Pmn2_1, lies 82 meV per atom below the crystal."]}, "run_times": {"this_property": ["Drawing of randomly displaced supercells: 2 s on 4 vCPUs (AMD EPYC).", "r²SCAN+U single point, 182 runs (spin-polarised): from 17 s (24 atoms, 60 k-points) to 2.4 min (40 atoms, 120 k-points) on 16 vCPUs (AMD EPYC), summing to 2.1 h.", "phono3py and FourPhonon, phonon Boltzmann transport with three-phonon scattering and randomly sampled four-phonon processes, after a fit of force constants to given forces (8 atoms, 1,386 three-phonon q-points): 5.5 min on 16 vCPUs (AMD EPYC).", "Together these used 34 vCPU-hours."]}}